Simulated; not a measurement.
{"formula": "La2Mg4RuCu", "space_group": "Amm2", "property": "Mössbauer parameters", "of": {"nucleus": "99Ru"}, "method": {"name": "r²SCAN", "program": "dft", "known_error": "In our tests its isomer shifts missed 11 measured ones by 0.06 mm/s on average, of a range of 1.9."}, "notes": ["The parameters are for atoms at rest. Velocities are for the γ ray of 89.4 keV. The coupling is eQVzz, for the excited level's tabulated quadrupole moment Q of +231 mb (Stone, IAEA, INDC(NDS)-0833, 2021).", "The isomer shift is against Ru metal, from the density at the nucleus by a straight line that is fitted to the measured shifts of 11 sites. Four of those are complex ions, which we calculated in salts of our own choice. We haven't compared this nucleus's calculated couplings with measured ones."], "caution": "The crystal's structure or ground state is in some doubt; see the notes after the results.", "structure": {"cell": {"a": 8.088, "b": 4.509, "c": 10.247}, "sites": [["La", "2a", 0, 0, 0], ["La", "2b", 0.5, 0, 0.1005], ["Mg", "4c", 0.1957, 0, 0.7007], ["Mg", "4c", 0.3008, 0, 0.385], ["Ru", "2a", 0, 0, 0.2327], ["Cu", "2b", 0.5, 0, 0.815]], "relaxed_in": "r²SCAN", "starting_structure": "a calculated one from the Open Quantum Materials Database"}, "values": {"sites": {"Ru": {"isomer_shift_mm_per_s": -0.31, "quadrupole_coupling_mm_per_s": 1.0, "Vzz_1e21_V_per_m2": 13.0, "asymmetry": 0.66, "Vzz_axis": "along c (towards a neighbouring La)"}}}, "ground_state": {"method": "r²SCAN", "program": "dft", "energy_above_hull_meV_per_atom": 4, "magnetic_order": "none"}, "notes_on_the_results": {"notes": ["By Löwdin's projections, Ru's d orbitals hold 7.89 electrons, and dxy + dx²−y² − (dxz + dyz)/2 − dz² is +0.22, with z along the axis of Vzz. These counts move charge from anions to cations, so they compare only between sites with like neighbours, and to about 0.03 electron. A positive imbalance makes Vzz more positive, but uneven p orbitals, which aren't counted, often outweigh it.", "The remaining notes are on the crystal's structure and ground state.", "The crystal's relaxation moved far from the starting structure."]}, "run_times": {"this_property": ["r²SCAN single point with electric field gradients, 2 runs (8 atoms): 22 s (1,024 k-points) and 29 s (2,160 k-points) on 16 vCPUs (AMD EPYC).", "r²SCAN single point (8 atoms, 480 k-points): 40 s on 4 vCPUs (AMD EPYC).", "Together these used 16 vCPU-minutes."]}}